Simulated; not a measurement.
{"formula": "LaRuRh2Ga4", "space_group": "R-3m", "property": "electric field gradients and quadrupole couplings", "method": {"name": "r²SCAN", "program": "dft", "known_error": "In our tests on 74 crystals, 83 quadrupole couplings of various elements lay typically 10% from the measured ones, and within 25% four times in five, though small ones can be far off."}, "notes": ["The gradients are for atoms at rest. Vzz is the tensor's principal value of largest size. A coupling is the size of eQVzz/h, for the isotope's tabulated quadrupole moment Q (Stone, IAEA, INDC(NDS)-0833, 2021). A site's number counts its element's sites in the structure's order."], "caution": "Some of these results are doubtful; see the notes after them.", "values": {"sites": {"La": {"Vzz_1e21_V_per_m2": 3.22, "asymmetry": 0.0, "isotope": "139La", "quadrupole_coupling_size_MHz": 16.1, "highest_NQR_line_MHz": 3.44}, "Ru": {"Vzz_1e21_V_per_m2": -3.0, "asymmetry": 0.0, "isotope": "101Ru", "quadrupole_coupling_size_MHz": 33.3, "highest_NQR_line_MHz": 9.99}, "Rh": {"Vzz_1e21_V_per_m2": -1.61, "asymmetry": 0.0}, "Ga1": {"Vzz_1e21_V_per_m2": 4.92, "asymmetry": 0.0, "Vzz_axis": "along c (towards a neighbouring Rh)", "isotope": "69Ga", "quadrupole_coupling_size_MHz": 20.3, "highest_NQR_line_MHz": 10.2}, "Ga2": {"Vzz_1e21_V_per_m2": -1.04, "asymmetry": 0.0, "Vzz_axis": "along c (towards a neighbouring Ru)", "isotope": "69Ga", "quadrupole_coupling_size_MHz": 4.28, "highest_NQR_line_MHz": 2.14}}}, "structure": {"cell": {"a": 4.216, "c": 26.957}, "sites": [["La", "3a", 0, 0, 0], ["Ru", "3b", 0, 0, 0.5], ["Rh", "6c", 0, 0, 0.2332], ["Ga", "6c", 0, 0, 0.1339], ["Ga", "6c", 0, 0, 0.4066]], "relaxed_in": "r²SCAN", "starting_structure": "a calculated one from the Alexandria database"}, "ground_state": {"method": "r²SCAN", "program": "dft", "energy_above_hull_meV_per_atom": 54, "magnetic_order": "none"}, "notes_on_the_results": {"notes": ["By Löwdin's projections, Ga1's p orbital along the axis of Vzz holds 0.66 electrons, and the two across it 0.73 each on average; Ga2's p orbital along the axis of Vzz holds 0.76 electrons, and the two across it 0.72 each on average. These counts move charge from anions to cations, so they compare only between sites with like neighbours, and to about 0.03 electron. In our tests an imbalance of under 0.2 electron followed the gradient poorly.", "At La, Ru and Rh, a coarser mesh of k-points may change the gradient by up to a quarter, or by 0.04 × 10²¹ V/m² where it is small."]}, "run_times": {"this_property": ["r²SCAN single point with electric field gradients (8 atoms, 3,267 k-points): 19 s on 16 vCPUs (AMD EPYC).", "r²SCAN single point with electric field gradients (8 atoms, 1,350 k-points): 27 s on 4 vCPUs (AMD EPYC).", "r²SCAN single point (8 atoms, 722 k-points): 28 s on 4 vCPUs (AMD EPYC).", "Together these used 8.7 vCPU-minutes."]}}